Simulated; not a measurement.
{"step": "POF3* → PF2O* + F*", "face": "Mo(110)", "about": "Part of a network of reactions for the thermal atomic layer deposition of Mo on itself. The slab was cut from the crystal at rev-vdW-DF2's lattice (a = 3.149 Å), and is 6.7 Å thick, with its lowest 50% of atoms held. In rev-vdW-DF2's tests of this slab with Cl, CO and an adatom, a finer k-mesh than the energies' moved an energy of adsorption by up to 0.03 eV (1.5%), a wider cell (where the site was the same) by 0.02 eV (0.8%), and more held layers by 0.02 eV (0.9%), where the percentages are of those energies' mean size. ", "method": "Plane-wave PAW DFT in our DFT code. rev-vdW-DF2 made the structures and vibrations, from starts that learned potentials proposed, and r²SCAN+rVV10, optB88-vdW and RPBE are single points on those structures. optB88-vdW is close kin to rev-vdW-DF2, so their agreement shows little, and RPBE has no dispersion, so it binds large fragments too weakly. A star marks what is adsorbed. Each fragment is alone in its cell on a clean face, where a film that grows is crowded and rough. Energies are electronic, with no zero-point energy unless they say so. The slab is Mo64, with its lowest 32 atoms held, in a cell of 1.12 nm² by 22.5 Å, with a dipole correction. Its k-mesh is 2×2 shifted for structures and 3×3 for energies, which are extrapolated from a Gaussian smearing of 0.2 eV. Each energy had a search for lower electronic states. rev-vdW-DF2's also tested for a magnet, and the other methods have spin only where it found one. Wavenumbers are with the slab held still, so by the reduced mass the stretch of a bond to one of its atoms is too low, by up to about half where that atom is much the lighter. Reactants and products are each at their lowest found, and apart, from runs that aren't among those timed here. Free molecules and solids were relaxed in rev-vdW-DF2 too, in cells and meshes of their own, and each method has one cutoff for them and the slab. Atoms count as bonded within 1.22 times the sum of their covalent radii plus 0.1 Å, and hollows of different stacking aren't told apart.", "search": "The learned potential PET-MAD began 18 scans and 40 guesses with the bonds half made, and refined the lowest, which it also tried at 24 other places. Another learned potential climbed from 32 copies of the lowest tops. DFT tried 2 of the lowest paths, and a lower one may exist. Moves between sites and conformers are taken to be faster than the step. One calculator jumped between all these structures, which is the likely cause of any warning on its trajectory's energy.", "known_errors": ["Against 15 barriers of small molecules on Ru, Rh, Ir and NiAl, derived from measurements (three are those of functionals that match molecular beams, one of them RPBE), the mean absolute error was 0.41 eV (46% of the mean size) in rev-vdW-DF2, 0.50 (55%) in r²SCAN+rVV10, 0.35 (39%) in optB88-vdW and 0.16 (18%) in RPBE. On average rev-vdW-DF2 put the 7 from the gas 0.56 eV (77%) too low, the 5 splittings on the surface 0.29 eV (31%) too low and the 3 recombinations 0.28 eV (22%) too high. In rev-vdW-DF2, 29 differences between them of over 0.2 eV (0.87 on average) were 58% off, and 86% had the right sign. So rev-vdW-DF2 missed our pass mark (0.2 eV and 25%, with differences under 50% off and 85% right in sign). RPBE met it. Trends between faces are barely tested. No measured case had a halogen, a precursor or a large ligand, or was on Mo or a silicide.", "A random 162 steps were searched again on PET-MAD alone, about three times as hard and from another seed. In rev-vdW-DF2 its top was over 0.1 eV lower (about 14% of a typical barrier) in 24, and that much higher in 11. Only 10 of the lower ones were converged saddles that lead to the products, and those were at most 0.5 eV lower.", "As a test of the program alone, VASP made r²SCAN+rVV10 single points on the same structures for 1099 steps of smaller fragments without spin. Its barriers differed from our DFT code's by a mean 0.004 eV (0.6% of their mean size), and by at most 0.03."], "outcome": "The top is a saddle that was converged on DFT's forces, with a negative curvature along its mode. DFT relaxations from its two sides gave the structures before and after it. Those could stop at 0.05 eV/Å, so either may be a shelf and no true minimum.", "top_above_the_reactants_eV": {"rev-vdW-DF2": 0.0, "r²SCAN+rVV10": 0.01, "optB88-vdW": -0.02, "RPBE": -0.01, "range": "0.03 eV, of values near zero (0.03 eV without RPBE)"}, "top_above_the_free_molecule_eV": {"rev-vdW-DF2": -1.76, "r²SCAN+rVV10": -1.88, "optB88-vdW": -1.8, "RPBE": -0.72, "range": "1.16 eV, 75% of their mean size (0.12 eV without RPBE)", "signs": "agree"}, "reaction_energy_eV": {"rev-vdW-DF2": -1.47, "r²SCAN+rVV10": -1.54, "optB88-vdW": -1.51, "RPBE": -1.52, "range": "0.07 eV, 5% of their mean size (0.07 eV without RPBE)", "signs": "agree"}, "rates": {"about": "By transition-state theory, at kT/h over the highest in free energy of the top and the two sides, with no tunnelling, diffusion or count of equivalent paths. Where two fragments meet, a constant is per site, and is to be multiplied by both coverages. The adsorbate's atoms vibrate harmonically on a rigid slab, with imaginary modes and those under 50 cm⁻¹ raised to that, which understates the entropy of what is loosely bound.", "°C": [200, 300, 400], "forward": {"rev-vdW-DF2_zero_point_change_to_the_top_eV": -0.01, "rev-vdW-DF2_prefactor_over_the_top_at_300_°C_per_s": "3.7e+12", "log10_rate_constant_per_s": {"rev-vdW-DF2": [12.7, 12.7, 12.7], "r²SCAN+rVV10": [12.5, 12.5, 12.6], "optB88-vdW": [12.8, 12.8, 12.8], "RPBE": [12.7, 12.7, 12.7], "range": [0.3, 0.3, 0.2], "range_without_RPBE": [0.3, 0.3, 0.2]}}, "backward": {"rev-vdW-DF2_zero_point_change_to_the_top_eV": -0.01, "rev-vdW-DF2_prefactor_over_the_top_at_300_°C_per_s": "3.1e+12", "log10_rate_constant_per_s": {"rev-vdW-DF2": [-3.0, -0.3, 1.6], "r²SCAN+rVV10": [-3.9, -1.0, 1.0], "optB88-vdW": [-3.2, -0.5, 1.5], "RPBE": [-3.5, -0.7, 1.3], "range": [0.9, 0.7, 0.6], "range_without_RPBE": [0.9, 0.7, 0.6]}}, "from_the_gas": {"about": "Of an ideal gas that is trapped at every collision, and then either leaves or takes this step, on 15 sites a nm².", "collisions_per_site_and_s_at_10_Pa": [7900.0, 7200.0, 6600.0], "log10_chance_per_collision": {"rev-vdW-DF2": [0.0, 0.0, 0.0], "r²SCAN+rVV10": [0.0, 0.0, 0.0], "optB88-vdW": [0.0, 0.0, 0.0], "RPBE": [0.0, 0.0, 0.0], "range": [0.0, 0.0, 0.0], "range_without_RPBE": [0.0, 0.0, 0.0]}}}, "in_rev-vdW-DF2": {"apart": {"POF3*": "O to 2 Mo; P to 3 Mo; F to 1 Mo (×2)", "F*": "F to 3 Mo", "PF2O*": "O to 2 Mo; P to 3 Mo"}, "along_the_path": {"before": {"eV_against_the_top_on_the_structures_mesh": 0.0, "parting_P2–F5_Å": 1.83, "bonded": "O to 2 Mo; P to 3 Mo; F to 1 Mo (×2)"}, "top": {"eV_against_the_top_on_the_structures_mesh": 0.0, "parting_P2–F5_Å": 1.96, "bonded": "O to 2 Mo; P to 3 Mo; F to 1 Mo (×2)"}, "after": {"eV_against_the_top_on_the_structures_mesh": -1.14, "parting_P2–F5_Å": 4.16, "bonded": "O to 1 Mo; P to 3 Mo; F to 1 Mo; F to 3 Mo"}}, "at_the_top": {"bonds_to_the_slab_Å": {"O1–Mo(s)": [2.11, 2.33], "P2–Mo(s)": [2.39, 2.91, 3.0], "F4–Mo(s)": [2.53], "F5–Mo(s)": [2.16]}, "own_bonds_Å": {"O1–P2": 1.65, "P2–F3": 1.57, "P2–F4": 1.64, "P2–F5": 1.96}, "bader_charge_e": -1.33, "bader_charges_e": {"O1": -1.3, "P2": 2.27, "F3": -0.78, "F4": -0.8, "F5": -0.71}, "work_function_eV": {"clean": 4.84, "with_it": 5.17}, "d_band_centre_of_the_bonded_atoms_when_clean_eV": -0.21, "largest_move_of_a_slab_atom_Å": 0.14, "wavenumbers_cm-1": "86i 70 81 117 152 209 252 256 342 369 442 516 654 680 848", "structure_Å": "O1 0.00 0.00 1.80; P2 -1.09 1.19 2.13; F3 -1.46 0.82 3.61; F4 0.01 2.36 2.46; F5 -2.37 2.67 2.26; Mo(s) -1.55 0.10 0.06; Mo(s) 1.25 0.03 0.11; Mo(s) -2.50 2.73 0.10; Mo(s) 0.32 2.73 -0.02"}}, "notes": ["No barrier was sought between the gas and its adsorbed state."], "run_times": ["a search for a fragment's poses with the learned potential PET-MAD (69 atoms): 546 s on 16 vCPUs (AMD EPYC).", "a search for a step's saddles with the learned potential PET-MAD (69 atoms): 1,322 s on 16 vCPUs (AMD EPYC).", "rev-vdW-DF2 search for a saddle and its ends in our DFT code, with the learned potential PET-MAD choosing the steps, 2 runs (69 atoms): 738 to 1,056 s each on 16 vCPUs (AMD EPYC).", "rev-vdW-DF2 relaxation of a slab in our DFT code (64 atoms): 29 s on 16 vCPUs (AMD EPYC).", "rev-vdW-DF2 single point on a slab in our DFT code, with a search for lower electronic states, 3 runs (64 to 69 atoms): 19 to 443 s each on 16 vCPUs (AMD EPYC).", "r²SCAN+rVV10 single point on a slab in our DFT code, with a search for lower electronic states, 2 runs (64 to 69 atoms): 123 to 227 s each on 16 vCPUs (AMD EPYC).", "optB88-vdW single point on a slab in our DFT code, with a search for lower electronic states, 2 runs (64 to 69 atoms): 37 to 101 s each on 16 vCPUs (AMD EPYC).", "RPBE single point on a slab in our DFT code, with a search for lower electronic states, 2 runs (64 to 69 atoms): 32 to 53 s each on 16 vCPUs (AMD EPYC).", "searches for saddles and their ends with a learned potential, and not DFT (69 atoms): 30 s on one shared H100.", "rev-vdW-DF2 force constants of an adsorbate by finite differences in our DFT code (69 atoms): 560 s on 16 vCPUs (AMD EPYC)."]}